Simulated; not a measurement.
{"formula": "BaNbF7", "space_group": "P2_1/m", "property": "Seebeck coefficient against doping and temperature", "of": {"carriers": "holes"}, "method": {"name": "Boltzmann equation at a constant relaxation time, on HSE06's bands with spin–orbit coupling, as our own script fitted them to its levels and r²SCAN's", "program": "The DFT code and BoltzTraP2 26.3.1", "known_error": "In our only tests with gaps over 1 eV in r²SCAN, on three oxides and TiCoSb, whose gaps reach 2.2 eV, it fell short of all 14 measured coefficients, typically by a third."}, "notes": ["BoltzTraP2 interpolated the bands from 53 k-points that symmetry leaves distinct, and misses further points near the edges by about 1 meV.", "Each mass is that of one parabolic band with as many holes and the same conductivity or Seebeck coefficient.", "The values without an axis are for grains of all orientations side by side. In so low a symmetry the axes are the conductivity's principal ones, which are found anew at each doping and temperature.", "While one sign of carrier conducts, the coefficient depends on how the relaxation time changes with energy, and not on its length. The second set of values has scattering in proportion to the density of states, which in doped crystals missed measurements by more, nearly always falling short, and sometimes had the wrong sign.", "Doping only moves the Fermi level in the static crystal's bands, which is crude at 10²¹ per cm³. Phonon drag and polarons are left out, and whether the crystal can be so doped or so heated isn't calculated.", "The remaining notes are on the crystal's structure and ground state.", "The gap of a halide in r²SCAN is typically 25 to 35% too narrow, by our tests."], "caution": "Some of these results are doubtful; see the notes after them.", "structure": {"cell": {"a": 4.989, "b": 7.508, "c": 7.003, "beta": 94.12}, "sites": [["Ba", "2e", 0.0343, 0.25, 0.313], ["Nb", "2e", 0.4566, 0.25, 0.7832], ["F", "2e", 0.1582, 0.25, 0.9426], ["F", "2e", 0.5787, 0.25, 0.5182], ["F", "2e", 0.6254, 0.25, 0.0447], ["F", "4f", 0.1967, 0.0797, 0.6466], ["F", "4f", 0.3336, 0.5364, 0.2112]], "relaxed_in": "r²SCAN", "starting_structure": "a guess, made by putting other elements into a known structure and scaling its cell"}, "values": {"net_doping_per_cm3": [1e+18, 1e+19, 1e+20, 1e+21], "seebeck_coefficient_microvolt_per_K": {"300 K": [752, 554, 358, 178], "600 K": [837, 639, 441, 245], "900 K": [872, 674, 475, 277]}, "seebeck_coefficient_with_scattering_by_density_of_states_microvolt_per_K": {"300 K": [666, 468, 273, 100], "600 K": [775, 576, 379, 188], "900 K": [830, 631, 433, 238]}, "seebeck_coefficient_by_axis_microvolt_per_K": {"best conducting": {"300 K": [738, 540, 344, 163], "600 K": [820, 622, 424, 228], "900 K": [859, 661, 463, 292]}, "second": {"300 K": [766, 568, 374, 208], "600 K": [867, 668, 470, 273], "900 K": [888, 690, 492, 265]}, "third": {"300 K": [766, 568, 369, 166], "600 K": [820, 622, 424, 228], "900 K": [863, 664, 466, 269]}}, "conductivity_over_relaxation_time_1e18_per_ohm_m_s": {"300 K": [0.0033, 0.033, 0.33, 2.9], "600 K": [0.002, 0.02, 0.2, 1.9], "900 K": [0.0014, 0.014, 0.14, 1.3]}, "conductivity_over_relaxation_time_by_axis_1e18_per_ohm_m_s": {"best conducting": {"300 K": [0.005, 0.05, 0.49, 4.1], "600 K": [0.0027, 0.027, 0.27, 2.5], "900 K": [0.0018, 0.018, 0.17, 1.7]}, "second": {"300 K": [0.0029, 0.029, 0.28, 2.7], "600 K": [0.0022, 0.022, 0.22, 2.2], "900 K": [0.0017, 0.017, 0.17, 1.6]}, "third": {"300 K": [0.002, 0.02, 0.2, 1.8], "600 K": [0.0012, 0.012, 0.11, 1.0], "900 K": [0.00075, 0.0075, 0.075, 0.7]}}, "fermi_level_below_the_valence_band_top_eV": {"300 K": [-0.16, -0.1, -0.04, 0.03], "600 K": [-0.4, -0.28, -0.16, -0.03], "900 K": [-0.65, -0.47, -0.29, -0.11]}, "conductivity_mass_in_electron_masses": {"300 K": [8.5, 8.5, 8.7, 9.9], "600 K": [14, 14, 14, 15], "900 K": [20, 20, 20, 21]}, "seebeck_mass_in_electron_masses": {"300 K": [7.4, 7.4, 7.5, 7.9], "600 K": [7.2, 7.2, 7.2, 7.0], "900 K": [6.2, 6.2, 6.2, 6.1]}, "highest_power_factor_over_relaxation_time_1e10_W_per_m_K2_s": {"300 K": 9.0, "600 K": 11, "900 K": 10}, "doping_at_that_power_factor_per_cm3": {"300 K": 1e+21, "600 K": 1e+21, "900 K": 1e+21}, "seebeck_coefficient_at_that_power_factor_microvolt_per_K": {"300 K": 178, "600 K": 245, "900 K": 277}, "gap_of_these_bands_eV": 6.96}, "ground_state": {"method": "r²SCAN", "program": "dft", "energy_above_hull_meV_per_atom": 8, "magnetic_order": "none"}, "notes_on_the_results": {"notes": ["The holes are so heavy that they may hop rather than move in bands, which the calculation assumes.", "The bands are r²SCAN's, corrected by a fit to HSE06's own levels at 39 k-points. Near the edges the fit misses a point that is left out of it by about 3 meV, on average.", "The bands have a gap of 6.96 eV, against a gap of 5.44 eV in r²SCAN with spin–orbit coupling.", "Within 0.3 eV of their top, the valence bands have maxima at Γ (one valley), at the zone-boundary point k = (0, 0.5, 0) (one valley, 0.07 eV lower), at Γ (one valley, 0.13 eV lower), at the zone-boundary point k = (0, 0, 0.5) (one valley, 0.17 eV lower) and further off at other points. Here k is in the reciprocal axes of the conventional cell. Valleys with a barrier of under 15 meV between them count as one.", "The highest power factor is sought among the dopings of 10¹⁷ to 10²¹ per cm³ that give the coefficient the carriers' own sign, and leave the Fermi level within 0.5 eV of the gap. At 300, 600 and 900 K it is still rising at one of those limits.", "The remaining notes are on the crystal's structure and ground state.", "The crystal lies 8 meV per atom above another structure of this formula, one built by analogy with a form of BaTaF₇, in space group Pa-3."]}, "run_times": {"this_property": ["r²SCAN+SOC single point with band energies, 3 runs (18 atoms, 45 k-points): from 7 s (bands at 9 k-points) to 25 s (bands at 53 k-points) on 16 vCPUs, summing to 45 s.", "Gaussian-process model of a hybrid's correction to the bands, 3 runs: 1 s each on 4 vCPUs (AMD EPYC), summing to 3 s.", "HSE06+SOC single point with band energies, 2 runs (18 atoms, 16 k-points, light settings): 48 s (bands at 12 k-points) and 71 s (bands at 18 k-points) on 16 vCPUs (AMD EPYC).", "BoltzTraP2, band interpolation and Boltzmann transport (18 atoms, 20 bands, 53 irreducible k-points): 6 s on 4 vCPUs (AMD EPYC).", "BoltzTraP2, band interpolation and search for valleys (18 atoms, 20 bands, 53 irreducible k-points): 2 s on 4 vCPUs (AMD EPYC).", "Together these used 44 vCPU-minutes."]}}